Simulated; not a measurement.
{"formula": "Cu4Au5Ga", "space_group": "P4/mmm", "property": "relaxed structure and formation energy", "method": {"name": "r²SCAN", "program": "dft", "known_error": "On alloys and other crystals with few anions or none in our tests, it missed measured formation enthalpies by 0.05 eV per atom and volumes by 1.5% on average. Its competing phases and elements may have used any of our builds. Put on one zero, their energies agreed within 0.13 meV per atom in nine of ten, but about one magnetic run in fifty ended in another state."}, "notes": ["A learned potential took the relaxation's first steps, and DFT finished it. No distortion of lower symmetry was looked for, except any that an order of spins or orbitals brings, so the crystal may be unstable against one.", "The values with spin–orbit coupling rest on a further run, with no atom moved. All the others leave it out.", "The hull is built from a list of measured and predicted phases of these elements, in the same method. Most of those were relaxed by a learned potential and then loosely by DFT, which in a few left the potential's cell as it was.", "In our tests the cohesive energies of 22 transition metals missed by 0.4 eV per atom on average, and a compound carries its elements' errors in proportion.", "The states at the Fermi level are averaged over about 0.1 eV.", "A label such as Cu1 counts that element's sites, in the structure's order.", "The formation energy is relative to fcc Cu, fcc Au and α-Ga.", "Our list of phases has no other structure of this formula, so none was compared."], "caution": "Some of these results are doubtful; see the notes after them.", "structure": {"cell": {"a": 3.157, "c": 14.992}, "sites": [["Cu", "2g", 0, 0, 0.0973], ["Cu", "2g", 0, 0, 0.2913], ["Au", "1c", 0.5, 0.5, 0], ["Au", "2h", 0.5, 0.5, 0.1945], ["Au", "2h", 0.5, 0.5, 0.3918], ["Ga", "1b", 0, 0, 0.5]], "relaxed_in": "r²SCAN", "before_relaxation": {"source": "a calculated one from the Alexandria database", "space_group": "P4/mmm", "cell": {"a": 2.996, "c": 17.361}, "sites": [["Cu", "2g", 0, 0, 0.097], ["Cu", "2g", 0, 0, 0.2908], ["Au", "1c", 0.5, 0.5, 0], ["Au", "2h", 0.5, 0.5, 0.1943], ["Au", "2h", 0.5, 0.5, 0.3904], ["Ga", "1b", 0, 0, 0.5]]}}, "values": {"formation_energy_eV_per_atom": -0.046, "energy_above_hull_meV_per_atom": 41, "cohesive_energy_eV_per_atom": 3.6, "band_gap_eV": 0.0, "states_at_fermi_level_per_eV_per_atom": 0.29, "unenhanced_sommerfeld_coefficient_mJ_per_K2_per_mol_of_atoms": 0.69, "density_g_per_cm3": 14.54, "volume_Å3_per_atom": 14.94, "magnetic_order": "none", "formation_energy_with_spin_orbit_eV_per_atom": -0.055, "band_gap_with_spin_orbit_eV": 0.0, "states_at_fermi_level_with_spin_orbit_per_eV_per_atom": 0.29, "dimensions_of_bonding": 3, "is_polar": false, "nearest_neighbours_Å": {"Cu–Au": 2.66, "Au–Ga": 2.76}, "neighbours": {"Cu1": "8 Au at 2.67 Å and 2 Cu at 2.91 and 2.92 Å", "Cu2": "8 Au (4 at 2.66 and 4 at 2.69 Å), 5 Cu (1 at 2.91 and 4 at 3.16 Å) and 1 Ga at 3.13 Å", "Au1": "8 Cu at 2.67 Å and 2 Au at 2.92 Å", "Au2": "8 Cu (4 at 2.66 and 4 at 2.67 Å) and 2 Au at 2.92 and 2.96 Å", "Au3": "4 Cu at 2.69 Å, 4 Ga at 2.76 Å and 6 Au (1 at 2.96, 4 at 3.16 and 1 at 3.24 Å)", "Ga": "8 Au at 2.76 Å, 2 Cu at 3.13 Å and 4 Ga at 3.16 Å"}, "lowest_mixture_of_other_formulas": [{"formula": "CuAu", "space_group": "P4/mmm", "share_of_atoms": 0.8, "formation_energy_eV_per_atom": -0.055, "structure_is_from": "the Materials Project"}, {"formula": "AuGa", "space_group": "Pnma", "share_of_atoms": 0.2, "formation_energy_eV_per_atom": -0.219, "structure_is_from": "the Materials Project"}], "energy_above_that_mixture_meV_per_atom": 41}, "notes_on_the_results": {"notes": ["The crystal's relaxation moved far from the starting structure.", "No lower state came from starting with parallel spins."]}, "run_times": {"relaxation_and_ground_state": ["The learned potential PET-MAD, first guess at the structure, which DFT may not use (10 atoms): 12 s on 4 vCPUs (AMD EPYC).", "r²SCAN single point, 5 runs (10 atoms): from 10 s (256 k-points, light settings) to 22 s (576 k-points) on 4 vCPUs (AMD EPYC), summing to 83 s.", "r²SCAN relaxation, 6 runs (10 atoms): from 9 s (324 k-points, 8 steps) to 19 s (576 k-points, 7 steps) on 16 vCPUs (AMD EPYC), summing to 76 s.", "r²SCAN single point with band energies (10 atoms, 324 k-points, bands at 162 k-points): 19 s on 16 vCPUs (AMD EPYC).", "r²SCAN single point with density of states (10 atoms, 162 k-points, 1,296-point k-mesh for the density of states): 20 s on 4 vCPUs (AMD EPYC).", "r²SCAN+SOC single point with density of states (10 atoms, 162 k-points, 1,296-point k-mesh for the density of states): 31 s on 16 vCPUs (AMD EPYC).", "Together these used 41 vCPU-minutes."]}}